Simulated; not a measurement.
{"formula": "CsGdMgTe3", "space_group": "Cmcm", "property": "magnetic ground state among collinear orders", "method": {"name": "r²SCAN+rVV10", "program": "dft", "known_error": "On compounds whose moments are Gd's in our tests, it told rightly whether a magnet has a net moment or is an antiferromagnet in 74 of 88, and gave a net moment to 14 of the 68 antiferromagnets. Its competing phases and elements may have used any of our builds. Put on one zero, their energies agreed within 0.13 meV per atom in nine of ten, but about one magnetic run in fifty ended in another state."}, "notes": ["The moments are spins alone, and a site's is that within a sphere whose radius is about 0.4 of its atom's shortest bond.", "The values with spin–orbit coupling rest on a further run, with no atom moved and the spins started along c. All the others leave it out.", "The gap in r²SCAN+rVV10 is typically 20 to 30% too narrow, by our tests.", "With spin–orbit coupling a gap in r²SCAN+rVV10 is usually too narrow, so it needn't be nearer the real one than the gap without."], "caution": "Some of these results are doubtful; see the notes after them.", "values": {"magnetic_order": "antiferromagnetic", "kind_of_order_is_decided_in_this_method": true, "net_moment_μB_per_formula_unit": 0.0, "site_moments_μB": {"Gd": [7.03, -7.03]}, "with_spin_orbit": {"sizes_of_spin_moments_μB": {"Gd": 7.0}}, "without_it_on_the_same_k_points": {"sizes_of_spin_moments_μB": {"Gd": 7.03}}, "list_of_orders": [{"order": "the ground state's order (spins opposed in all of the Gd–Gd pairs at 4.53 Å, all at 5.95 Å and half at 8.65 Å)", "energy_meV_per_magnetic_atom": -2.5}, {"order": "spins opposed in all of the Gd–Gd pairs at 4.53 Å, half at 5.95 Å and half at 8.65 Å", "energy_meV_per_magnetic_atom": -1.6}, {"order": "spins opposed in none of the Gd–Gd pairs at 4.53 Å, all at 5.95 Å and none at 8.65 Å", "energy_meV_per_magnetic_atom": -1.4}, {"order": "spins opposed in none of the Gd–Gd pairs at 4.53 Å, all at 5.95 Å and all at 8.65 Å", "energy_meV_per_magnetic_atom": -1.4}, {"order": "parallel spins", "energy_meV_per_magnetic_atom": 0}]}, "structure": {"cell": {"a": 4.534, "b": 16.693, "c": 11.898}, "sites": [["Cs", "4c", 0, 0.2558, 0.25], ["Gd", "4a", 0, 0, 0], ["Mg", "4c", 0, 0.5395, 0.25], ["Te", "4c", 0, 0.9397, 0.25], ["Te", "8f", 0, 0.3758, 0.5515]], "relaxed_in": "r²SCAN+rVV10", "starting_structure": "a calculated one, made by putting other elements into a structure from the Materials Project or the Crystallography Open Database and relaxing it with the learned potential PET-OMat"}, "ground_state": {"method": "r²SCAN+rVV10", "program": "dft", "energy_above_hull_meV_per_atom": 0}, "notes_on_the_results": {"notes": ["By their coarse meshes of k-points, the list's energies can be several meV off.", "Spins are opposed in all of the Gd–Gd pairs at 4.53 Å and in all at 5.95 Å. The spins form alternating (112) layers, 3.5 Å apart. The pairs that Te bridges at over 140° are Gd–Te–Gd at 5.95 Å (143°), all opposed.", "This is the lowest state found from nine collinear starts. The list's distances and energies, per Gd, are from rougher runs with fewer k-points, on the structure relaxed from parallel spins. With the full k-points, and relaxed only where that promised a gain, this state lies 2.1 meV per Gd below parallel spins. Relaxing this order promised next to no gain, so its structure is the one to which the parallel start relaxed. The list leaves out further states, from −1.0 up.", "The ground state's band edges weren't searched for again with spin–orbit coupling, so its gap with that may be too wide."]}}